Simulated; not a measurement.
{"formula": "YPtSi", "space_group": "Pnma", "property": "surface energy and work function", "of": {"face": "(1 0 1)", "termination": "Y2PtSi, with Pt at 0.89 Å beneath it as cut"}, "method": {"name": "r²SCAN on a slab", "program": "dft", "known_error": "In our r²SCAN tests, work functions were 0.2 eV too low on average and up to 0.7 (37 faces of 16 crystals), and five elements' mean surface energies within 21% of measurement; compounds' are untested."}, "notes": ["The surface stress is rough: in our test on one face of a metal, it went from 0.8 to 1.9 N/m with the mesh and the thickness.", "The cut breaks 13.7 Y–Pt (2.98 to 3.14 Å), 13.7 Y–Si (3.10 to 3.17 Å), 13.7 Y–Y (3.58 to 3.68 Å) and 4.6 Pt–Si (2.57 Å) bonds per nm², for the two new faces together.", "The slab is bare and stoichiometric. A learned potential (PET-OMat) chose its cut and starting positions, from which r²SCAN relaxed it. A reconstruction may have been missed, and no other thickness was tried.", "The values leave out spin–orbit coupling.", "The remaining notes are on the crystal's structure and ground state.", "A real form can lie above another if it is made at high pressure or temperature. DFT can also misrank two forms, as r²SCAN puts rutile above anatase, and hcp Co above bcc."], "caution": "The crystal's structure or ground state is in some doubt; see the notes after the results.", "values": {"surface_energy_J_per_m2": 1.24, "work_function_eV": 2.97, "tensile_surface_stress_averaged_over_directions_N_per_m": 1.0, "outer_atoms_move_out_from_slab_middle_A": {"Si": -0.13, "Pt": -0.37, "Y": -0.03}}, "structure": {"cell": {"a": 7.02, "b": 4.275, "c": 7.445}, "sites": [["Y", "4c", 0.0032, 0.25, 0.2014], ["Pt", "4c", 0.3008, 0.25, 0.9154], ["Si", "4c", 0.1867, 0.25, 0.588]], "relaxed_in": "r²SCAN", "starting_structure": "a calculated one from the Materials Project", "slab": {"atoms": 36, "thickness_A": 15.3, "surface_cell": {"a": 4.27, "b": 10.23, "gamma": 90.0}}}, "ground_state": {"method": "r²SCAN", "program": "dft", "energy_above_hull_meV_per_atom": 8, "magnetic_order": "none"}, "notes_on_the_results": {"notes": ["The remaining notes are on the crystal's structure and ground state.", "The crystal lies 8 meV per atom above another structure of this formula, one built by analogy with a form of YPdSi, in space group Pmmn."]}, "run_times": {"this_property": ["The learned potential PET-OMat, first guess at the structure, which DFT may not use (12 atoms): 14 s on 4 vCPUs (Intel Xeon).", "The learned potential PET-OMat, screening and relaxations of candidate slabs, 3 runs (at most 112 atoms): from 36 s (1 face) to 4.5 min (14 faces) on 16 vCPUs (Intel Xeon), summing to 6.0 min.", "r²SCAN relaxation in a fixed cell, 4 runs (cell with vacuum): from 26 s to 46 s (both of those: 24 atoms, 45 k-points, 5 steps) on 16 vCPUs (AMD EPYC), summing to 2.4 min.", "r²SCAN single point, 7 runs: from 17 s (12 atoms, 936 k-points) to 67 s (24 atoms, 104 k-points, cell with vacuum) on 16 vCPUs (AMD EPYC), summing to 3.9 min.", "Together these used 3.3 vCPU-hours.", "These runs were for 4 cuts of its faces together."]}}